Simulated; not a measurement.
{"formula": "MnAuZn2", "space_group": "I4/mmm", "property": "Mössbauer parameters", "of": {"nucleus": "197Au"}, "method": {"name": "r²SCAN", "program": "dft", "known_error": "Those of linear gold(I) were 11 to 38% too small, and those of square-planar gold(III) up to 1.9 mm/s off, most of all where the measured one is near zero. These runs use the DFT code's usual PAW data, as the ground state did."}, "notes": ["The hyperfine field rests on the calculated magnetic order, leaves out its orbital and dipolar parts, which can be as large, and isn't given as a value. It has hardly been tested at this nucleus, and may be several times off.", "Spin–orbit coupling is left out, which can move the gradients at and beside Au. In our tests it moved some heavy elements' by next to nothing, and Bi's in Bi₂Se₃ by over half.", "The gradients are those of the magnetic state, whose order, uneven filling of the orbitals or slight distortion can give a site a gradient or an asymmetry that the structure's symmetry forbids.", "The line was fitted to shifts from −1.47 to +2.45 mm/s, so one outside that range may be further off.", "The remaining notes are on the crystal's structure and ground state.", "r²SCAN can give a metal moments that are too large, or that the real one lacks, and can choose the wrong order."], "caution": "The crystal's structure or ground state is in some doubt; see the notes after the results.", "values": {"sites": {"Au": {"isomer_shift_mm_per_s": null, "quadrupole_splitting_mm_per_s": 0.91, "Vzz_1e21_V_per_m2": 8.55, "asymmetry": 0, "Vzz_axis": "along c", "contact_hyperfine_field_T": null}}}, "structure": {"cell": {"a": 4.161, "c": 6.899}, "sites": [["Mn", "2a", 0, 0, 0], ["Au", "2b", 0, 0, 0.5], ["Zn", "4d", 0, 0.5, 0.25]], "relaxed_in": "r²SCAN", "starting_structure": "a calculated one from the Alexandria database"}, "ground_state": {"method": "r²SCAN", "program": "dft", "energy_above_hull_meV_per_atom": 33, "magnetic_order": "ferromagnetic", "kind_of_order_is_decided_in_this_method": false}, "notes_on_the_results": {"notes": ["The parameters are for atoms at rest. Velocities are for the γ ray of 77.3 keV. The splitting has the sign of eQVzz, for the ground level's tabulated quadrupole moment Q of +547 mb (Stone, IAEA, INDC(NDS)-0833, 2021).", "At Au the isomer shift comes out as +2.56 mm/s.", "At Au the calculation gives a contact hyperfine field of −12.0 T, counted as positive along the crystal's net spin moment.", "By Löwdin's projections in the DFT code, Au's d orbitals hold 9.72 electrons, and dxy + dx²−y² − (dxz + dyz)/2 − dz² is −0.01, with z along the axis of Vzz. These counts move charge from anions to cations, so they compare only between sites with like neighbours, and to about 0.03 electron. A positive imbalance makes Vzz more positive, but uneven p orbitals, which aren't counted, often outweigh it.", "The isomer shift is against a source in Pt, from the density at the nucleus by a straight line that is fitted to the measured shifts of 12 sites. It misses those by nearly a fifth of their range, so the shift isn't given as a value.", "The remaining notes are on the crystal's structure and ground state.", "The magnetic order is undecided, since the lowest states are too close to rank with confidence."]}, "run_times": {"this_property": ["r²SCAN single point with electric field gradients (4 atoms, 18,000 k-points, spin-polarised): 74 s on 16 vCPUs (Intel Xeon).", "r²SCAN single point with electric field gradients on a coarser k-mesh as a check (4 atoms, 6,400 k-points, spin-polarised): 54 s on 4 vCPUs (Intel Xeon).", "r²SCAN single point (4 atoms, 3,456 k-points, spin-polarised): 2.0 min on 4 vCPUs (Intel Xeon).", "Together these used 32 vCPU-minutes."]}}